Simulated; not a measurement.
{"formula": "Nb7Mo", "space_group": "P4/mmm", "property": "surface energy and work function", "of": {"face": "(1 1 0)", "termination": "Nb7Mo, with Nb7Mo at 2.32 Å beneath it as cut"}, "method": {"name": "r²SCAN on a slab", "program": "dft", "known_error": "In our r²SCAN tests, work functions were 0.2 eV too low on average and up to 0.7 (37 faces of 16 crystals), and five elements' mean surface energies within 21% of measurement; compounds' are untested."}, "notes": ["The surface stress is rough: in our test on one face of a metal, it went from 0.8 to 1.9 N/m with the mesh and the thickness.", "The cut breaks 42.7 Nb–Nb (2.84 to 3.28 Å), 6.6 Nb–Mo (2.80 Å) and 3.3 Mo–Mo (3.28 Å) bonds per nm², for the two new faces together.", "The slab is bare and stoichiometric. A learned potential (PET-OMat) chose its cut and starting positions, from which r²SCAN relaxed it. A reconstruction may have been missed, and no other thickness was tried."], "structure": {"cell": {"a": 3.276, "c": 13.159}, "sites": [["Nb", "1a", 0, 0, 0], ["Nb", "2g", 0, 0, 0.2512], ["Nb", "2h", 0.5, 0.5, 0.1267], ["Nb", "2h", 0.5, 0.5, 0.3807], ["Mo", "1b", 0, 0, 0.5]], "relaxed_in": "r²SCAN", "starting_structure": "a guess, made by putting other elements into another crystal's structure, and relaxing or resizing it with learned potentials", "slab": {"atoms": 40, "thickness_A": 11.6, "surface_cell": {"a": 4.63, "b": 13.16, "gamma": 90.0}}}, "values": {"surface_energy_J_per_m2": 2.32, "work_function_eV": 4.55, "tensile_surface_stress_averaged_over_directions_N_per_m": 2.9, "outer_atoms_move_out_from_slab_middle_A": {"Nb": -0.08, "Mo": -0.16}}, "ground_state": {"method": "r²SCAN", "program": "dft", "energy_above_hull_meV_per_atom": 7, "magnetic_order": "none"}, "run_times": {"this_property": ["The learned potential PET-OMat, first guess at the structure, which DFT may not use (8 atoms): 8 s on 4 vCPUs (AMD EPYC).", "The learned potential PET-OMat, screening and relaxations of candidate slabs, 3 runs (at most 112 atoms): from 20 s (1 face) to 3.5 min (15 faces) on 16 vCPUs (AMD EPYC), summing to 4.5 min.", "r²SCAN relaxation in a fixed cell, 3 runs (cell with vacuum, 6 steps): from 49 s (40 atoms, 24 k-points) to 71 s (32 atoms, 33 k-points) on 16 vCPUs (Intel Xeon), summing to 3.0 min.", "r²SCAN relaxation in a fixed cell, 2 runs (8 atoms, 121 k-points, cell with vacuum, 4 steps): 28 to 50 s each on 4 vCPUs (Intel Xeon).", "r²SCAN single point, 3 runs (cell with vacuum): from 56 s to 85 s (both of those: 32 atoms, 85 k-points) on 16 vCPUs (Intel Xeon), summing to 3.3 min.", "r²SCAN single point, 5 runs (8 atoms): from 35 s (289 k-points, cell with vacuum) to 2.8 min (1,680 k-points) on 4 vCPUs (Intel Xeon), summing to 6.5 min.", "Together these used 3.4 vCPU-hours.", "These runs were for 5 cuts of its faces together."]}}